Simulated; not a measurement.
{"formula": "ZnCoSnF6", "space_group": "P312", "property": "Mössbauer parameters", "of": {"nucleus": "119Sn"}, "method": {"name": "r²SCAN", "program": "dft", "known_error": "In our tests its isomer shifts missed 27 measured ones by 0.12 mm/s on average, and its splittings were typically a quarter off, and too large for tin(II)."}, "notes": ["The parameters are for atoms at rest. Velocities are for the γ ray of 23.87 keV. They are calculated without the U, on the structure and in the magnetic order that r²SCAN+U gave. The splitting has the sign of eQVzz, for the excited level's tabulated quadrupole moment Q of −132 mb (Stone, IAEA, INDC(NDS)-0833, 2021).", "The hyperfine field rests on the calculated magnetic order, leaves out its orbital and dipolar parts, and isn't given as a value. At Sb in Pd₂MnSb it was 15% too large (Phys. Rev. C 13, OSTI 7362589).", "The isomer shift is against CaSnO₃ or SnO₂, from the density at the nucleus by a straight line that is fitted to the measured shifts of 27 sites. How well it ranks similar crystals hasn't been tested.", "Spin–orbit coupling is left out, which can move the gradients at and beside Sn. In our tests it moved some heavy elements' by next to nothing, and Bi's in Bi₂Se₃ by over half.", "The gradients are those of the magnetic state, whose order, uneven filling of the orbitals or slight distortion can give a site a gradient or an asymmetry that the structure's symmetry forbids.", "The remaining notes are on the crystal's structure and ground state.", "In our tests on five chlorides and bromides, the gap in r²SCAN with a U was up to 1.5 eV too narrow. We have tested no fluoride, whose gap may be several eV too narrow.", "r²SCAN+U can choose the wrong magnetic order, or give one to a crystal that really has none."], "caution": "The crystal's structure or ground state is in some doubt; see the notes after the results.", "values": {"sites": {"Sn": {"isomer_shift_mm_per_s": 4.59, "quadrupole_splitting_mm_per_s": 0.15, "Vzz_1e21_V_per_m2": -1.77, "asymmetry": 0.0, "Vzz_axis": "along c", "contact_hyperfine_field_T": null}}}, "structure": {"cell": {"a": 5.366, "c": 5.081}, "sites": [["Zn", "1a", 0, 0, 0], ["Co", "1c", "1/3", "2/3", 0], ["Sn", "1f", "2/3", "1/3", 0.5], ["F", "6l", 0.0252, 0.3317, 0.7851]], "relaxed_in": "r²SCAN+U (U = 2.3 eV on Co)", "starting_structure": "a calculated one from the Alexandria database"}, "ground_state": {"method": "r²SCAN+U", "program": "dft", "energy_above_hull_meV_per_atom": 54, "magnetic_order": "antiferromagnetic", "kind_of_order_is_decided_in_this_method": false}, "notes_on_the_results": {"notes": ["At Sn the calculation gives a contact hyperfine field of zero.", "By Löwdin's projections, Sn's valence shell holds 1.95 s and 0.86 p electrons, of which the p orbital along the axis of Vzz holds 0.30 electrons, and the two across it 0.28 each on average. These counts move charge from anions to cations, so they compare only between sites with like neighbours, and to about 0.03 electron. In our tests an imbalance of under 0.2 electron followed the gradient poorly. In a few test crystals an s electron was worth about +3.6 mm/s of shift, and a p electron −0.4.", "The remaining notes are on the crystal's structure and ground state.", "The magnetic order is undecided, since the lowest states are too close to rank with confidence.", "The gap depends on the order: in r²SCAN+U and on the same k-points, another state, with a net moment of 3.0 μB per formula unit, has a gap that is 0.09 eV narrower.", "The electrons with a U may settle in several states, and this is the lowest that a search found in this cell."]}, "run_times": {"this_property": ["r²SCAN single point (18 atoms, 36 k-points, spin-polarised): 50 s on 4 vCPUs (AMD EPYC).", "r²SCAN single point, 2 runs (18 atoms, 168 k-points, spin-polarised): 51 to 52 s each on 16 vCPUs (AMD EPYC).", "r²SCAN single point with electric field gradients (18 atoms, 168 k-points, spin-polarised): 43 s on 16 vCPUs (AMD EPYC).", "Together these used 42 vCPU-minutes."]}}